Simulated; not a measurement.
{"formula": "Hf4SiC2", "space_group": "Cmcm", "property": "optical response and colour of a metal", "method": {"name": "r²SCAN", "program": "dft", "known_error": "In our tests on 21 metals, its reflectance near 633 nm missed the measured one by 4 percentage points in the median, but by 19 to 28 in copper, TiN and AuAl₂, and in an earlier test by 38 in VN."}, "notes": ["The spectrum is that of independent particles, without local fields or spin–orbit coupling. The free electrons' damping isn't calculated, but taken as 0.1 eV. The transitions between bands are smeared by 0.1 eV, and their lifetimes, which would smooth peaks and dips, are left out.", "A reflectance is a flat surface's at normal incidence, and the colour is that of its mirror reflection in daylight. They and ε are means over polarisations. The film is free-standing and has that mean ε, and the sunlight is AM1.5G. The sphere is far smaller than the wavelength, and a value for a range is a mean over photon energy. The dip is the lowest clear local minimum from 390 to 750 nm, and its place is only rough.", "The lowest plasmon is taken as the first energy at which ε₁ rises through zero with an ε₂ under 2, or under 5 if that zero is sharp. The strongest peak of energy loss can lie far higher. Over 8 eV ε₁ often grazes zero, so the plasmon can be many eV wide, and another zero could have counted. Its energy hasn't been tested against measurement."], "structure": {"cell": {"a": 3.379, "b": 11.089, "c": 11.523}, "sites": [["Hf", "4a", 0, 0, 0], ["Hf", "4c", 0, 0.4267, 0.25], ["Hf", "8f", 0, 0.2642, 0.6091], ["Si", "4c", 0, 0.1082, 0.25], ["C", "8f", 0, 0.364, 0.0611]], "relaxed_in": "r²SCAN", "starting_structure": "a calculated one from the Alexandria database"}, "values": {"unscreened_plasma_energy_of_free_electrons_eV": 3.52, "least_unscreened_plasma_energy_over_polarisations_eV": 2.83, "polarisation_of_plasmon_and_onset": "along a", "lowest_plasmon_eV": 19.64, "interband_onset_eV": null, "reflectance_percent": {"450 nm": 42, "550 nm": 41, "633 nm": 42, "650 nm": 42}, "permittivity_at_633_nm": {"ε1": 4.9, "ε2": 13}, "dip_in_reflectance": {"wavelength_nm": 570, "reflectance_percent": 41}, "interband_ε2": {"0.5 eV": 43, "0.75 eV": 23, "1 eV": 23, "1.25 eV": 23, "1.5 eV": 17, "2 eV": 12, "3 eV": 13, "5 eV": 9.4}, "colour_CIELAB": {"L*": 71, "a*": 0, "b*": -1, "C*": 1}, "sunlight_absorbed_by_an_opaque_piece_percent": 51, "daylight_through_a_10_nm_film_percent": 33, "width_of_hyperbolic_range_eV": 0.0, "absorption_of_a_small_sphere_in_water_um2_per_um3": {"400 to 700 nm": 13, "700 to 1350 nm": 6.7}, "mean_interband_ε2_from_800_to_2500_nm": 24}, "ground_state": {"method": "r²SCAN", "program": "dft", "energy_above_hull_meV_per_atom": 66, "magnetic_order": "none"}, "notes_on_the_results": {"notes": ["The free electrons' plasma energy is 3.52 eV (4.3 along a, 3.3 along b and 2.8 along c). The plasmon is given for light polarised along a, where the crystal conducts best. That polarisation's ε₁ first rises through zero at 1.03 eV, but with an ε₂ of 25 that is too damped to count as a plasmon. The lowest zero that is sharp, or has little loss, is the plasmon at 19.64 eV.", "For light polarised along a, the ε₂ of the transitions between bands is already over 1 at 0.3 eV, the lowest energy that is looked at, so no onset is given. A clear window, in which it stays under 1 just above the plasmon, is looked for only where the plasmon lies under 5 eV.", "At 633 nm, depending on the polarisation, it reflects 46% along a, 40% along b and 40% along c, a contrast of 6 points.", "The absorption of a small sphere of it in water has no strong, clear peak between 0.5 and 5 eV, but rises to 49 μm² per μm³ by 5 eV. The sphere's plasmon needs ε₁ near −3.5 and a small ε₂.", "From 4.79 eV to 6.61 eV, ε₁ is negative for one polarisation and positive for another, and that is the widest of several such stretches. But to count as hyperbolic it has to be larger in size than ε₂ in both, and no such range is 0.05 eV wide. Within that stretch it comes nearest at 5.12 eV, where ε is −0.49 + 8.5i along a, 0.60 + 10i along b and 0.37 + 8.6i along c."]}, "run_times": {"this_property": ["r²SCAN single point with independent-particle optics (14 atoms, 324 k-points, 224 bands, k·p interpolation between the k-points): 4.1 min on 4 vCPUs (AMD EPYC)."]}}